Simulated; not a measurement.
{"formula": "Cs2NaSmI6", "space_group": "Fm-3m", "property": "relaxed structure and formation energy", "method": {"name": "r²SCAN+rVV10", "program": "our DFT code"}, "notes": ["A learned potential took the relaxation's first steps, and DFT finished it. No distortion of lower symmetry was looked for, except any that an order of spins or orbitals brings, so the crystal may be unstable against one.", "The values with spin–orbit coupling rest on a further run, with no atom moved. All the others leave it out. In our tests on six compounds, our DFT code and VASP differed by 0.01 eV per atom on average in the coupling's effect on the formation energy.", "The hull is built from a list of measured and predicted phases of these elements, in the same method. Most of those were relaxed by a learned potential and then loosely by DFT, which in a few left the potential's cell as it was.", "The formation energy is relative to bcc Cs, bcc Na, rhombohedral Sm and solid I₂.", "Our list of phases has no other structure of this formula, so none was compared.", "Sm is calculated as trivalent, with its 4f electrons held in the core, so their moment and levels are left out. Its PAW file is pslibrary's, regenerated with an added f projector that was set by agreement with VASP.", "Holding 4f in the core leaves false steps in formation energy from one lanthanide to the next. The energy above the hull mostly cancels these steps. A frozen 4f shell overstates the lanthanides' contraction. In our r²SCAN tests against measured cells, insulators' volumes were typically 2% too large with Pr or Nd and 1 to 2% too small with Dy to Tm, against 0.5% too large with Y, La or Lu. Sm's empty 4f level may really lie below the conduction band, and narrow the gap.", "The gap in r²SCAN+rVV10 is usually too narrow, unless a real 4f level lies inside it.", "With spin–orbit coupling a gap in r²SCAN+rVV10 is usually too narrow, so it needn't be nearer the real one than the gap without.", "Its values with spin–orbit coupling are our DFT code's without it, plus the changes that VASP finds in r²SCAN, since our DFT code can't add it with our PAW files that hold 4f electrons in the core."], "values": {"formation_energy_eV_per_atom": -1.681, "energy_above_hull_meV_per_atom": 15, "band_gap_eV": 3.49, "gap_is_direct": true, "least_direct_gap_eV": 3.49, "density_g_per_cm3": 4.39, "volume_Å3_per_atom": 45.37, "magnetic_order_without_4f_moments": "none", "formation_energy_with_spin_orbit_eV_per_atom": -1.662, "band_gap_with_spin_orbit_eV": 3.25, "least_direct_gap_with_spin_orbit_eV": 3.25, "dimensions_of_bonding": 3, "is_polar": false, "nearest_neighbours_Å": {"Sm–I": 3.04, "Na–I": 3.06, "Cs–I": 4.31}, "neighbours": {"Cs": "12 I at 4.31 Å [CsI₁₂ cuboctahedron]", "Na": "6 I at 3.06 Å [NaI₆ octahedron]", "Sm": "6 I at 3.04 Å [SmI₆ octahedron]", "I": "1 Sm at 3.04 Å, 1 Na at 3.06 Å and 4 Cs at 4.31 Å"}, "lowest_mixture_of_other_formulas": [{"formula": "Cs3SmI6", "space_group": "P4_2/m", "share_of_atoms": 0.667, "formation_energy_eV_per_atom": -1.775, "structure_is_by_analogy": true}, {"formula": "NaI", "space_group": "Fm-3m", "share_of_atoms": 0.2, "formation_energy_eV_per_atom": -1.472, "structure_is_from": "the Materials Project"}, {"formula": "SmI3", "space_group": "Cmcm", "share_of_atoms": 0.133, "formation_energy_eV_per_atom": -1.639, "structure_is_by_analogy": true}], "energy_above_that_mixture_meV_per_atom": 15}, "structure": {"cell": {"a": 12.198}, "sites": [["Cs", "8c", 0.25, 0.25, 0.25], ["Na", "4a", 0, 0, 0], ["Sm", "4b", 0.5, 0.5, 0.5], ["I", "24e", 0.2507, 0, 0]], "relaxed_in": "r²SCAN+rVV10", "before_relaxation": {"source": "a calculated one from the Open Quantum Materials Database", "space_group": "Fm-3m", "cell": {"a": 12.433}, "sites": [["Cs", "8c", 0.25, 0.25, 0.25], ["Na", "4a", 0, 0, 0], ["Sm", "4b", 0.5, 0.5, 0.5], ["I", "24e", 0.2528, 0, 0]]}}, "notes_on_the_results": {"notes": ["Through its 6 I, Na shares corners with 6 Sm. Through its 6 I, Sm shares corners with 6 Na. That count leaves out Cs.", "No moments survive from a start with parallel spins.", "The band gap is direct, at Γ.", "In VASP's r²SCAN, the gap with spin–orbit coupling is 3.27 eV, against 3.52 eV without it. Its band edges weren't searched for again with spin–orbit coupling, so its gap with that may be too wide."], "on_the_method": {"known_error": "On compounds with a large volume per atom in our tests, it missed measured formation enthalpies by 0.06 eV per atom and volumes by 1.7% on average. Its competing phases and elements may have used any of our builds. Put on one zero, their energies agreed within 0.13 meV per atom in nine of ten, but about one magnetic run in fifty ended in another state."}}, "run_times": {"relaxation_and_ground_state": ["The learned potential PET-OMat, first guess at the structure, which DFT may not use (10 atoms): 9 s on 4 vCPUs (AMD EPYC).", "Our DFT code, r²SCAN+rVV10 single point (10 atoms, 3×3×3 k-mesh, spin-polarised): 6 s on 4 vCPUs (AMD EPYC).", "Our DFT code, r²SCAN+rVV10 relaxation (10 atoms, 3×3×3 k-mesh, 5 steps): 8 s on 4 vCPUs (AMD EPYC).", "Our DFT code, r²SCAN+rVV10 relaxation (10 atoms, 5×5×5 k-mesh, 2 steps): 4 s on 16 vCPUs (AMD EPYC).", "Our DFT code, r²SCAN+rVV10 single point with band energies, 2 runs (10 atoms, 3×3×3 k-mesh): 4 s (bands at 2 k-points) and 7 s (bands at 22 k-points) on 4 vCPUs (AMD EPYC)."]}}